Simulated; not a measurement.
{"material": "amorphous Mg₀.₇Si₀.₃O₀.₉₅N₀.₂₄ on GaN", "family": "amorphous insulators on GaN and silicon carbide", "design": {"channel": "GaN", "host": "Mg", "guest": "Si", "share": 0.3, "nitrogen": 0.2}, "what": "one periodic stack of amorphous Mg₀.₇Si₀.₃O₀.₉₅N₀.₂₄ and GaN(0001), with two interfaces", "formula": "Ga120Mg44H18N136O67Si19", "method": "Quenched from the melt with the learned potential PET-MAD, and partly relaxed in r²SCAN with the channel's inner planes held. The barriers use this stack's line-up, HSE06 edges for the channel, and dielectric-dependent PBE0 edges for the vibrating glass. The channel is two mirrored halves, whose backs are capped with hydrogen and face each other across a gap.", "check_against_measurements": {"summary": "Barriers for holes were compared with 18 photoemission values from three groups, mostly of simple oxides on GaN. A change of insulator within one group's values was 0.63 eV off, against 1.03 eV for predicting no change, but among the metal oxides alone it was hardly better than predicting no change. Barriers for electrons failed the same check (1.6 eV off, no better than no change), and oxynitrides, the interface's own dipole and the other properties are unchecked.", "properties": {"barrier for holes": {"bar": "missed, with an error in a change of 0.63 eV, where 0.5 was allowed and predicting no change gives 1.03", "least_change_taken_as_resolved": "0.65 eV"}}, "failed": {"barrier for electrons": "an error in a change of 1.63 eV, against a bar of 0.50 and 1.60 for predicting no change"}}, "known_limit": "Against 12 measured cases on GaN and SiC, ten of this method's conduction edges were within about 0.8 eV, as often high as low. MgO's was about 3 eV too low, and that of an oxide of Al and Ti 1.5 eV too high. So a change in the barrier for electrons between insulators was no better than predicting none.", "caveats": ["By our own rule, a cell is partly crystallised if its cations' strongest Bragg peak is over half a perfect crystal's. Glassy ones have 0.15 to 0.4 of it, and some lie between.", "The hybrid's gaps of these glasses can miss those of real films by about 2 eV either way. Silica's is 9.9 eV against a measured 8.9 (Afanas'ev and Stesmans, 2000), and MgO's barriers on GaN are 2.3 eV for holes and 0.1 for electrons, against a measured 1.2 and 2.8 (Supardan and colleagues, 2019)."], "why_null": "On GaN, this method put the conduction edge about 3 eV too low for MgO, and 1.5 eV too high for an oxide of Al and Ti, so it gives no barrier for electrons for insulators like those.", "against_photoemission": "This very pair wasn't compared. In the check's MgO on GaN, the insulator's conduction edge over the channel's valence edge is 2.91 eV below one group's measured value, and the barrier for holes is 1.12 eV above one group's measured value. Nitrogen moves the valence edge, and this design may miss by another amount.", "quench_ps": 13.8, "partly_crystallised": false, "strongest_bragg_peak_of_the_cations": 0.277, "barriers_ev": {"electrons": null, "holes": 0.058}, "r2scan_gap_at_one_k_point_ev": 0.832, "largest_force_left_ev_angstrom": 0.127, "structure_from_learned_potential": {"lattice_angstrom": [[9.567, 5.524, 0.0], [-9.567, 5.524, 0.0], [0.0, 0.0, 47.062]], "sites_fractional": [["Ga", 0.9909, 0.5013, 0.5981], ["Ga", 0.1645, 0.8292, 0.5965], ["Ga", 0.0071, 0.9988, 0.5973], ["Ga", 0.1707, 0.3426, 0.5949], ["Ga", 0.3295, 0.6644, 0.5969], ["Ga", 0.3346, 0.177, 0.5959], ["Ga", 0.5043, 0.5026, 0.5927], ["Ga", 0.6652, 0.8344, 0.591], ["Ga", 0.5004, 0.9993, 0.5934], ["Ga", 0.6665, 0.331, 0.5987], ["Ga", 0.8319, 0.6685, 0.5927], ["Ga", 0.8345, 0.1618, 0.599], ["N", 0.1627, 0.6634, 0.5833], ["N", 0.3305, 0.0026, 0.584], ["N", 0.1645, 0.1704, 0.583], ["N", 0.3374, 0.5046, 0.5814], ["N", 0.4958, 0.8304, 0.581], ["N", 0.5035, 0.3348, 0.5818], ["N", 0.6678, 0.6701, 0.5798], ["N", 0.8394, 0.9992, 0.5835], ["N", 0.6707, 0.1658, 0.5831], ["N", 0.8265, 0.4984, 0.5822], ["N", 0.0025, 0.8345, 0.582], ["N", 0.9981, 0.3354, 0.5843], ["Ga", 0.1657, 0.6656, 0.5414], ["Ga", 0.3324, 0.0004, 0.5413], ["Ga", 0.1663, 0.1672, 0.5411], ["Ga", 0.3337, 0.501, 0.5403], ["Ga", 0.4982, 0.8322, 0.5399], ["Ga", 0.5013, 0.3331, 0.5407], ["Ga", 0.6669, 0.6666, 0.5391], ["Ga", 0.8357, 0.0016, 0.5411], ["Ga", 0.6683, 0.1677, 0.5415], ["Ga", 0.8321, 0.4987, 0.541], ["Ga", 0.0008, 0.8342, 0.5406], ["Ga", 0.9992, 0.3338, 0.5419], ["N", 0.0, 0.5, 0.5274], ["N", 0.1667, 0.8333, 0.5274], ["N", 0.0, 0.0, 0.5274], ["N", 0.1667, 0.3333, 0.5274], ["N", 0.3333, 0.6667, 0.5274], ["N", 0.3333, 0.1667, 0.5274], ["N", 0.5, 0.5, 0.5274], ["N", 0.6667, 0.8333, 0.5274], ["N", 0.5, 0.0, 0.5274], ["N", 0.6667, 0.3333, 0.5274], ["N", 0.8333, 0.6667, 0.5274], ["N", 0.8333, 0.1667, 0.5274], ["Ga", 0.0, 0.5, 0.4858], ["Ga", 0.1667, 0.8333, 0.4858], ["Ga", 0.0, 0.0, 0.4858], ["Ga", 0.1667, 0.3333, 0.4858], ["Ga", 0.3333, 0.6667, 0.4858], ["Ga", 0.3333, 0.1667, 0.4858], ["Ga", 0.5, 0.5, 0.4858], ["Ga", 0.6667, 0.8333, 0.4858], ["Ga", 0.5, 0.0, 0.4858], ["Ga", 0.6667, 0.3333, 0.4858], ["Ga", 0.8333, 0.6667, 0.4858], ["Ga", 0.8333, 0.1667, 0.4858], ["N", 0.1667, 0.6667, 0.4722], ["N", 0.3333, 1.0, 0.4722], ["N", 0.1667, 0.1667, 0.4722], ["N", 0.3333, 0.5, 0.4722], ["N", 0.5, 0.8333, 0.4722], ["N", 0.5, 0.3333, 0.4722], ["N", 0.6667, 0.6667, 0.4722], ["N", 0.8333, 1.0, 0.4722], ["N", 0.6667, 0.1667, 0.4722], ["N", 0.8333, 0.5, 0.4722], ["N", 0.0, 0.8333, 0.4722], ["N", 1.0, 0.3333, 0.4722], ["Ga", 0.1667, 0.6667, 0.4306], ["Ga", 0.3333, 1.0, 0.4306], ["Ga", 0.1667, 0.1667, 0.4306], ["Ga", 0.3333, 0.5, 0.4306], ["Ga", 0.5, 0.8333, 0.4306], ["Ga", 0.5, 0.3333, 0.4306], ["Ga", 0.6667, 0.6667, 0.4306], ["Ga", 0.8333, 1.0, 0.4306], ["Ga", 0.6667, 0.1667, 0.4306], ["Ga", 0.8333, 0.5, 0.4306], ["Ga", 0.0, 0.8333, 0.4306], ["Ga", 1.0, 0.3333, 0.4306], ["N", 0.0, 0.5, 0.417], ["N", 0.1667, 0.8333, 0.417], ["N", 0.0, 0.0, 0.417], ["N", 0.1667, 0.3333, 0.417], ["N", 0.3333, 0.6667, 0.417], ["N", 0.3333, 0.1667, 0.417], ["N", 0.5, 0.5, 0.417], ["N", 0.6667, 0.8333, 0.417], ["N", 0.5, 0.0, 0.417], ["N", 0.6667, 0.3333, 0.417], ["N", 0.8333, 0.6667, 0.417], ["N", 0.8333, 0.1667, 0.417], ["Ga", 0.0, 0.5, 0.3754], ["Ga", 0.1667, 0.8333, 0.3754], ["Ga", 0.0, 0.0, 0.3754], ["Ga", 0.1667, 0.3333, 0.3754], ["Ga", 0.3333, 0.6667, 0.3754], ["Ga", 0.3333, 0.1667, 0.3754], ["Ga", 0.5, 0.5, 0.3754], ["Ga", 0.6667, 0.8333, 0.3754], ["Ga", 0.5, 0.0, 0.3754], ["Ga", 0.6667, 0.3333, 0.3754], ["Ga", 0.8333, 0.6667, 0.3754], ["Ga", 0.8333, 0.1667, 0.3754], ["N", 0.1667, 0.6667, 0.3618], ["N", 0.3333, 1.0, 0.3618], ["N", 0.1667, 0.1667, 0.3618], ["N", 0.3333, 0.5, 0.3618], ["N", 0.5, 0.8333, 0.3618], ["N", 0.5, 0.3333, 0.3618], ["N", 0.6667, 0.6667, 0.3618], ["N", 0.8333, 1.0, 0.3618], ["N", 0.6667, 0.1667, 0.3618], ["N", 0.8333, 0.5, 0.3618], ["N", 0.0, 0.8333, 0.3618], ["N", 1.0, 0.3333, 0.3618], ["H", 0.3333, 1.0, 0.3402], ["H", 0.1667, 0.1667, 0.3402], ["H", 0.3333, 0.5, 0.3402], ["H", 0.5, 0.8333, 0.3402], ["H", 0.6667, 0.6667, 0.3402], ["H", 0.6667, 0.1667, 0.3402], ["H", 0.8333, 0.5, 0.3402], ["H", 0.0, 0.8333, 0.3402], ["H", 1.0, 0.3333, 0.3402], ["Ga", 0.0081, 0.5003, 0.9993], ["Ga", 0.168, 0.8329, 0.0024], ["Ga", 0.0038, 0.9971, 0.9979], ["Ga", 0.1696, 0.329, 0.9981], ["Ga", 0.3382, 0.6655, 0.0019], ["Ga", 0.3351, 0.1564, 0.996], ["Ga", 0.5029, 0.4946, 0.9976], ["Ga", 0.6713, 0.8326, 0.0078], ["Ga", 0.5066, 0.0004, 0.0002], ["Ga", 0.6709, 0.3293, 0.0034], ["Ga", 0.8337, 0.6654, 0.9983], ["Ga", 0.8384, 0.167, 0.0023], ["N", 0.1709, 0.6657, 0.0144], ["N", 0.338, 0.9954, 0.0136], ["N", 0.1706, 0.1628, 0.0122], ["N", 0.3366, 0.4969, 0.0124], ["N", 0.5038, 0.8321, 0.0144], ["N", 0.5005, 0.3281, 0.0131], ["N", 0.6678, 0.6631, 0.0137], ["N", 0.8387, 0.9998, 0.014], ["N", 0.6716, 0.1635, 0.016], ["N", 0.8405, 0.5023, 0.0123], ["N", 0.9987, 0.83, 0.0132], ["N", 0.0056, 0.3342, 0.0133], ["Ga", 0.1667, 0.6665, 0.0557], ["Ga", 0.3343, 0.0009, 0.0551], ["Ga", 0.1681, 0.1663, 0.0539], ["Ga", 0.3336, 0.4985, 0.0546], ["Ga", 0.4989, 0.8337, 0.0564], ["Ga", 0.4985, 0.3317, 0.0546], ["Ga", 0.6664, 0.6635, 0.0558], ["Ga", 0.8363, 0.0019, 0.0562], ["Ga", 0.667, 0.1659, 0.0564], ["Ga", 0.8351, 0.501, 0.0549], ["Ga", 0.9993, 0.8332, 0.055], ["Ga", 0.0019, 0.3344, 0.0551], ["N", 0.0, 0.5, 0.0688], ["N", 0.1667, 0.8333, 0.0688], ["N", 0.0, 0.0, 0.0688], ["N", 0.1667, 0.3333, 0.0688], ["N", 0.3333, 0.6667, 0.0688], ["N", 0.3333, 0.1667, 0.0688], ["N", 0.5, 0.5, 0.0688], ["N", 0.6667, 0.8333, 0.0688], ["N", 0.5, 0.0, 0.0688], ["N", 0.6667, 0.3333, 0.0688], ["N", 0.8333, 0.6667, 0.0688], ["N", 0.8333, 0.1667, 0.0688], ["Ga", 0.0, 0.5, 0.1104], ["Ga", 0.1667, 0.8333, 0.1104], ["Ga", 0.0, 0.0, 0.1104], ["Ga", 0.1667, 0.3333, 0.1104], ["Ga", 0.3333, 0.6667, 0.1104], ["Ga", 0.3333, 0.1667, 0.1104], ["Ga", 0.5, 0.5, 0.1104], ["Ga", 0.6667, 0.8333, 0.1104], ["Ga", 0.5, 0.0, 0.1104], ["Ga", 0.6667, 0.3333, 0.1104], ["Ga", 0.8333, 0.6667, 0.1104], ["Ga", 0.8333, 0.1667, 0.1104], ["N", 0.1667, 0.6667, 0.124], ["N", 0.3333, 1.0, 0.124], ["N", 0.1667, 0.1667, 0.124], ["N", 0.3333, 0.5, 0.124], ["N", 0.5, 0.8333, 0.124], ["N", 0.5, 0.3333, 0.124], ["N", 0.6667, 0.6667, 0.124], ["N", 0.8333, 1.0, 0.124], ["N", 0.6667, 0.1667, 0.124], ["N", 0.8333, 0.5, 0.124], ["N", 0.0, 0.8333, 0.124], ["N", 1.0, 0.3333, 0.124], ["Ga", 0.1667, 0.6667, 0.1656], ["Ga", 0.3333, 1.0, 0.1656], ["Ga", 0.1667, 0.1667, 0.1656], ["Ga", 0.3333, 0.5, 0.1656], ["Ga", 0.5, 0.8333, 0.1656], ["Ga", 0.5, 0.3333, 0.1656], ["Ga", 0.6667, 0.6667, 0.1656], ["Ga", 0.8333, 1.0, 0.1656], ["Ga", 0.6667, 0.1667, 0.1656], ["Ga", 0.8333, 0.5, 0.1656], ["Ga", 0.0, 0.8333, 0.1656], ["Ga", 1.0, 0.3333, 0.1656], ["N", 0.0, 0.5, 0.1792], ["N", 0.1667, 0.8333, 0.1792], ["N", 0.0, 0.0, 0.1792], ["N", 0.1667, 0.3333, 0.1792], ["N", 0.3333, 0.6667, 0.1792], ["N", 0.3333, 0.1667, 0.1792], ["N", 0.5, 0.5, 0.1792], ["N", 0.6667, 0.8333, 0.1792], ["N", 0.5, 0.0, 0.1792], ["N", 0.6667, 0.3333, 0.1792], ["N", 0.8333, 0.6667, 0.1792], ["N", 0.8333, 0.1667, 0.1792], ["Ga", 0.0, 0.5, 0.2207], ["Ga", 0.1667, 0.8333, 0.2207], ["Ga", 0.0, 0.0, 0.2207], ["Ga", 0.1667, 0.3333, 0.2207], ["Ga", 0.3333, 0.6667, 0.2207], ["Ga", 0.3333, 0.1667, 0.2207], ["Ga", 0.5, 0.5, 0.2207], ["Ga", 0.6667, 0.8333, 0.2207], ["Ga", 0.5, 0.0, 0.2207], ["Ga", 0.6667, 0.3333, 0.2207], ["Ga", 0.8333, 0.6667, 0.2207], ["Ga", 0.8333, 0.1667, 0.2207], ["N", 0.1667, 0.6667, 0.2343], ["N", 0.3333, 1.0, 0.2343], ["N", 0.1667, 0.1667, 0.2343], ["N", 0.3333, 0.5, 0.2343], ["N", 0.5, 0.8333, 0.2343], ["N", 0.5, 0.3333, 0.2343], ["N", 0.6667, 0.6667, 0.2343], ["N", 0.8333, 1.0, 0.2343], ["N", 0.6667, 0.1667, 0.2343], ["N", 0.8333, 0.5, 0.2343], ["N", 0.0, 0.8333, 0.2343], ["N", 1.0, 0.3333, 0.2343], ["H", 0.3333, 1.0, 0.256], ["H", 0.1667, 0.1667, 0.256], ["H", 0.3333, 0.5, 0.256], ["H", 0.5, 0.8333, 0.256], ["H", 0.6667, 0.6667, 0.256], ["H", 0.6667, 0.1667, 0.256], ["H", 0.8333, 0.5, 0.256], ["H", 0.0, 0.8333, 0.256], ["H", 1.0, 0.3333, 0.256], ["O", 0.1269, 0.0734, 0.8535], ["Mg", 0.9325, 0.6408, 0.6572], ["Mg", 0.3157, 0.0326, 0.7702], ["Mg", 0.9253, 0.329, 0.6543], ["O", 0.114, 0.3799, 0.8534], ["O", 0.2117, 0.3433, 0.7452], ["Si", 0.3235, 0.0879, 0.923], ["Mg", 0.5815, 0.1078, 0.8861], ["Mg", 0.4514, 0.388, 0.659], ["O", 0.4957, 0.2723, 0.6844], ["Si", 0.8271, 0.5335, 0.731], ["O", 0.7933, 0.0969, 0.7545], ["O", 0.0682, 0.0076, 0.6374], ["O", 0.965, 0.9917, 0.7454], ["Mg", 0.875, 0.1652, 0.7934], ["Mg", 0.7364, 0.0542, 0.6743], ["Mg", 0.5299, 0.7025, 0.7007], ["O", 0.9808, 0.9817, 0.9596], ["O", 0.5642, 0.0151, 0.9629], ["Mg", 0.5511, 0.3937, 0.8803], ["Si", 0.669, 0.5909, 0.939], ["O", 0.2752, 0.9907, 0.6728], ["Mg", 0.4577, 0.1368, 0.6506], ["N", 0.6828, 0.8211, 0.7321], ["N", 0.7348, 0.3809, 0.7489], ["N", 0.3816, 0.2482, 0.9061], ["Si", 0.4942, 0.8236, 0.6464], ["O", 0.6766, 0.4688, 0.9191], ["Mg", 0.5722, 0.5331, 0.8247], ["Mg", 0.0621, 0.6445, 0.8837], ["O", 0.9373, 0.7114, 0.9034], ["Mg", 0.1041, 0.4694, 0.8184], ["Si", 0.1199, 0.42, 0.7538], ["Mg", 0.0458, 0.9957, 0.8161], ["O", 0.6841, 0.2988, 0.9651], ["Mg", 0.1705, 0.1977, 0.6526], ["Mg", 0.4053, 0.5652, 0.7797], ["O", 0.3698, 0.1954, 0.7437], ["O", 0.5828, 0.7385, 0.8391], ["Si", 0.1909, 0.6906, 0.952], ["O", 0.3392, 0.7019, 0.9623], ["Si", 0.8146, 0.9831, 0.7362], ["O", 0.2126, 0.374, 0.6339], ["N", 0.9909, 0.4479, 0.896], ["Mg", 0.2929, 0.4407, 0.8724], ["O", 0.8048, 0.2809, 0.8134], ["O", 0.4306, 0.3912, 0.7929], ["Mg", 0.3548, 0.4009, 0.715], ["O", 0.6379, 0.294, 0.6366], ["N", 0.5265, 0.8703, 0.6803], ["O", 0.9926, 0.5841, 0.7385], ["Mg", 0.8375, 0.4368, 0.7891], ["O", 0.1901, 0.7043, 0.7048], ["Si", 0.117, 0.9141, 0.657], ["Mg", 0.9197, 0.0545, 0.8592], ["N", 0.3936, 0.9968, 0.9048], ["Mg", 0.4193, 0.76, 0.8355], ["O", 0.8384, 0.1722, 0.9619], ["Si", 0.8539, 0.722, 0.876], ["Mg", 0.542, 0.3138, 0.7673], ["O", 0.9387, 0.4925, 0.6354], ["Si", 0.6594, 0.6775, 0.7499], ["Mg", 0.845, 0.8082, 0.7037], ["O", 0.8517, 0.146, 0.6375], ["O", 0.6245, 0.6844, 0.7838], ["O", 0.1576, 0.988, 0.9115], ["Mg", 0.7954, 0.3925, 0.9043], ["O", 0.3118, 0.4988, 0.9123], ["N", 0.3536, 0.1448, 0.9573], ["O", 0.0454, 0.3457, 0.7838], ["O", 0.6923, 0.1967, 0.9189], ["Si", 0.9927, 0.3118, 0.8797], ["O", 0.215, 0.7128, 0.9178], ["Mg", 0.3274, 0.1385, 0.7046], ["O", 0.8203, 0.7014, 0.6319], ["Si", 0.6744, 0.6837, 0.6445], ["O", 0.3789, 0.0928, 0.8419], ["O", 0.6426, 0.7011, 0.9206], ["O", 0.756, 0.5386, 0.8128], ["O", 0.7851, 0.2434, 0.6874], ["Mg", 0.7398, 0.8267, 0.8122], ["O", 0.4727, 0.7958, 0.8952], ["N", 0.5165, 0.4921, 0.958], ["N", 0.0227, 0.5979, 0.8069], ["O", 0.8442, 0.5206, 0.6947], ["Mg", 0.004, 0.8416, 0.9375], ["O", 0.1113, 0.4565, 0.6709], ["O", 0.8429, 0.8637, 0.8739], ["O", 0.3442, 0.2134, 0.6344], ["Mg", 0.9869, 0.143, 0.9421], ["O", 0.9998, 0.8243, 0.6803], ["Si", 0.9207, 0.66, 0.8177], ["O", 0.4225, 0.4017, 0.852], ["O", 0.8827, 0.0223, 0.8164], ["Mg", 0.1703, 0.1526, 0.8915], ["O", 0.9342, 0.8032, 0.8021], ["Mg", 0.3265, 0.8422, 0.682], ["Mg", 0.1142, 0.4253, 0.9275], ["Mg", 0.6327, 0.7518, 0.8795], ["Mg", 0.6915, 0.3444, 0.6774], ["Si", 0.1654, 0.699, 0.7392], ["Mg", 0.2338, 0.969, 0.8681], ["Mg", 0.995, 0.8319, 0.7608], ["O", 0.2549, 0.7888, 0.8674], ["Si", 0.6906, 0.1629, 0.9519], ["Mg", 0.4529, 0.6679, 0.9302], ["N", 0.8397, 0.1839, 0.8651], ["O", 0.1479, 0.8038, 0.9625], ["Si", 0.4639, 0.0505, 0.82], ["O", 0.0663, 0.5325, 0.9597], ["N", 0.3859, 0.5137, 0.68], ["O", 0.2099, 0.0969, 0.7948], ["N", 0.8078, 0.6723, 0.7397], ["Mg", 0.2253, 0.7229, 0.7926], ["O", 0.4905, 0.9626, 0.6324], ["O", 0.3036, 0.6036, 0.8111], ["Mg", 0.3248, 0.3558, 0.9364], ["O", 0.6954, 0.5986, 0.8691], ["Si", 0.7446, 0.228, 0.8449], ["O", 0.2042, 0.2094, 0.6933], ["O", 0.0051, 0.3491, 0.7276], ["N", 0.0487, 0.2272, 0.9025], ["O", 0.1244, 0.8002, 0.6359], ["O", 0.961, 0.715, 0.8517], ["O", 0.814, 0.6722, 0.9587], ["Mg", 0.0343, 0.5052, 0.7018], ["Mg", 0.7949, 0.247, 0.7301], ["N", 0.1914, 0.839, 0.7573], ["O", 0.5538, 0.5352, 0.6315], ["Si", 0.3463, 0.8312, 0.8973], ["O", 0.5071, 0.5515, 0.7381], ["O", 0.6884, 0.6988, 0.6778], ["O", 0.5975, 0.0718, 0.8401], ["O", 0.8641, 0.0433, 0.7029], ["Si", 0.2675, 0.5105, 0.6577], ["Mg", 0.3243, 0.2282, 0.8283], ["Mg", 0.0555, 0.1875, 0.7179], ["N", 0.3421, 0.6709, 0.6378], ["Mg", 0.537, 0.3144, 0.9437], ["O", 0.6357, 0.8072, 0.6323], ["O", 0.3845, 0.8869, 0.8115], ["N", 0.2263, 0.596, 0.7544], ["Mg", 0.2702, 0.2516, 0.7709], ["O", 0.155, 0.3171, 0.959], ["O", 0.4989, 0.1431, 0.7913], ["O", 0.6801, 0.3049, 0.8662]]}, "structure_after_r2scan": {"lattice_angstrom": [[9.567, 5.524, 0.0], [-9.567, 5.524, 0.0], [0.0, 0.0, 47.062]], "sites_fractional": [["Ga", 0.9892, 0.5027, 0.5982], ["Ga", 0.1631, 0.8307, 0.597], ["Ga", 0.0054, 0.9997, 0.5979], ["Ga", 0.1687, 0.3438, 0.5955], ["Ga", 0.3282, 0.6656, 0.597], ["Ga", 0.3324, 0.1788, 0.5965], ["Ga", 0.5027, 0.5033, 0.5933], ["Ga", 0.6631, 0.8356, 0.5919], ["Ga", 0.4991, 0.0007, 0.5938], ["Ga", 0.6651, 0.3321, 0.5992], ["Ga", 0.83, 0.6697, 0.5934], ["Ga", 0.8333, 0.1637, 0.5995], ["N", 0.1614, 0.6651, 0.5832], ["N", 0.3291, 0.0042, 0.5842], ["N", 0.1624, 0.1714, 0.5831], ["N", 0.336, 0.505, 0.5817], ["N", 0.4946, 0.832, 0.581], ["N", 0.502, 0.336, 0.582], ["N", 0.6659, 0.6714, 0.5801], ["N", 0.8375, 0.0, 0.5839], ["N", 0.6694, 0.1671, 0.5832], ["N", 0.8247, 0.5002, 0.5822], ["N", 0.0008, 0.8356, 0.5823], ["N", 0.9968, 0.3369, 0.5842], ["Ga", 0.1654, 0.6659, 0.5416], ["Ga", 0.3322, 0.0006, 0.5417], ["Ga", 0.166, 0.1674, 0.5414], ["Ga", 0.3336, 0.501, 0.5406], ["Ga", 0.4983, 0.8325, 0.5401], ["Ga", 0.5012, 0.3333, 0.5411], ["Ga", 0.6667, 0.6668, 0.5395], ["Ga", 0.8355, 0.0016, 0.5415], ["Ga", 0.6683, 0.1679, 0.5417], ["Ga", 0.8317, 0.4989, 0.5412], ["Ga", 0.0006, 0.8343, 0.5409], ["Ga", 0.999, 0.334, 0.5422], ["N", 0.0, 0.5, 0.5274], ["N", 0.1667, 0.8333, 0.5274], ["N", 0.0, 0.0, 0.5274], ["N", 0.1667, 0.3333, 0.5274], ["N", 0.3333, 0.6667, 0.5274], ["N", 0.3333, 0.1667, 0.5274], ["N", 0.5, 0.5, 0.5274], ["N", 0.6667, 0.8333, 0.5274], ["N", 0.5, 0.0, 0.5274], ["N", 0.6667, 0.3333, 0.5274], ["N", 0.8333, 0.6667, 0.5274], ["N", 0.8333, 0.1667, 0.5274], ["Ga", 0.0, 0.5, 0.4858], ["Ga", 0.1667, 0.8333, 0.4858], ["Ga", 0.0, 0.0, 0.4858], ["Ga", 0.1667, 0.3333, 0.4858], ["Ga", 0.3333, 0.6667, 0.4858], ["Ga", 0.3333, 0.1667, 0.4858], ["Ga", 0.5, 0.5, 0.4858], ["Ga", 0.6667, 0.8333, 0.4858], ["Ga", 0.5, 0.0, 0.4858], ["Ga", 0.6667, 0.3333, 0.4858], ["Ga", 0.8333, 0.6667, 0.4858], ["Ga", 0.8333, 0.1667, 0.4858], ["N", 0.1667, 0.6667, 0.4722], ["N", 0.3333, 1.0, 0.4722], ["N", 0.1667, 0.1667, 0.4722], ["N", 0.3333, 0.5, 0.4722], ["N", 0.5, 0.8333, 0.4722], ["N", 0.5, 0.3333, 0.4722], ["N", 0.6667, 0.6667, 0.4722], ["N", 0.8333, 1.0, 0.4722], ["N", 0.6667, 0.1667, 0.4722], ["N", 0.8333, 0.5, 0.4722], ["N", 0.0, 0.8333, 0.4722], ["N", 1.0, 0.3333, 0.4722], ["Ga", 0.1667, 0.6667, 0.4306], ["Ga", 0.3333, 1.0, 0.4306], ["Ga", 0.1667, 0.1667, 0.4306], ["Ga", 0.3333, 0.5, 0.4306], ["Ga", 0.5, 0.8333, 0.4306], ["Ga", 0.5, 0.3333, 0.4306], ["Ga", 0.6667, 0.6667, 0.4306], ["Ga", 0.8333, 1.0, 0.4306], ["Ga", 0.6667, 0.1667, 0.4306], ["Ga", 0.8333, 0.5, 0.4306], ["Ga", 0.0, 0.8333, 0.4306], ["Ga", 1.0, 0.3333, 0.4306], ["N", 0.0, 0.5, 0.417], ["N", 0.1667, 0.8333, 0.417], ["N", 0.0, 0.0, 0.417], ["N", 0.1667, 0.3333, 0.417], ["N", 0.3333, 0.6667, 0.417], ["N", 0.3333, 0.1667, 0.417], ["N", 0.5, 0.5, 0.417], ["N", 0.6667, 0.8333, 0.417], ["N", 0.5, 0.0, 0.417], ["N", 0.6667, 0.3333, 0.417], ["N", 0.8333, 0.6667, 0.417], ["N", 0.8333, 0.1667, 0.417], ["Ga", 0.0, 0.5, 0.3754], ["Ga", 0.1667, 0.8333, 0.3754], ["Ga", 0.0, 0.0, 0.3754], ["Ga", 0.1667, 0.3333, 0.3754], ["Ga", 0.3333, 0.6667, 0.3754], ["Ga", 0.3333, 0.1667, 0.3754], ["Ga", 0.5, 0.5, 0.3754], ["Ga", 0.6667, 0.8333, 0.3754], ["Ga", 0.5, 0.0, 0.3754], ["Ga", 0.6667, 0.3333, 0.3754], ["Ga", 0.8333, 0.6667, 0.3754], ["Ga", 0.8333, 0.1667, 0.3754], ["N", 0.1667, 0.6667, 0.3618], ["N", 0.3333, 1.0, 0.3618], ["N", 0.1667, 0.1667, 0.3618], ["N", 0.3333, 0.5, 0.3618], ["N", 0.5, 0.8333, 0.3618], ["N", 0.5, 0.3333, 0.3618], ["N", 0.6667, 0.6667, 0.3618], ["N", 0.8333, 1.0, 0.3618], ["N", 0.6667, 0.1667, 0.3618], ["N", 0.8333, 0.5, 0.3618], ["N", 0.0, 0.8333, 0.3618], ["N", 1.0, 0.3333, 0.3618], ["H", 0.3333, 1.0, 0.3402], ["H", 0.1667, 0.1667, 0.3402], ["H", 0.3333, 0.5, 0.3402], ["H", 0.5, 0.8333, 0.3402], ["H", 0.6667, 0.6667, 0.3402], ["H", 0.6667, 0.1667, 0.3402], ["H", 0.8333, 0.5, 0.3402], ["H", 0.0, 0.8333, 0.3402], ["H", 1.0, 0.3333, 0.3402], ["Ga", 0.0059, 0.4998, 0.9993], ["Ga", 0.1664, 0.8326, 0.002], ["Ga", 0.0018, 0.9979, 0.998], ["Ga", 0.1659, 0.3277, 0.9982], ["Ga", 0.3361, 0.6649, 0.0018], ["Ga", 0.3324, 0.1578, 0.9959], ["Ga", 0.5014, 0.4937, 0.9977], ["Ga", 0.6699, 0.8329, 0.0069], ["Ga", 0.505, 0.9997, 0.0002], ["Ga", 0.6677, 0.3283, 0.0028], ["Ga", 0.8319, 0.6658, 0.9982], ["Ga", 0.8344, 0.1668, 0.0005], ["N", 0.1691, 0.6657, 0.0147], ["N", 0.3365, 0.9957, 0.0133], ["N", 0.1681, 0.1628, 0.0127], ["N", 0.3344, 0.4963, 0.0125], ["N", 0.5021, 0.8315, 0.0144], ["N", 0.4987, 0.3274, 0.0135], ["N", 0.6666, 0.6638, 0.0138], ["N", 0.8364, 0.0012, 0.0137], ["N", 0.6699, 0.1632, 0.0158], ["N", 0.8379, 0.5017, 0.0123], ["N", 0.9978, 0.8303, 0.0132], ["N", 0.0015, 0.3327, 0.0131], ["Ga", 0.1665, 0.6665, 0.0556], ["Ga", 0.3342, 0.0009, 0.0547], ["Ga", 0.1677, 0.1663, 0.054], ["Ga", 0.3333, 0.4983, 0.0544], ["Ga", 0.499, 0.8336, 0.0561], ["Ga", 0.4984, 0.3316, 0.0545], ["Ga", 0.6663, 0.6639, 0.0555], ["Ga", 0.8359, 0.0022, 0.0556], ["Ga", 0.6672, 0.1661, 0.0561], ["Ga", 0.8347, 0.5009, 0.0545], ["Ga", 0.9992, 0.8332, 0.0547], ["Ga", 0.0009, 0.3337, 0.0547], ["N", 0.0, 0.5, 0.0688], ["N", 0.1667, 0.8333, 0.0688], ["N", 0.0, 0.0, 0.0688], ["N", 0.1667, 0.3333, 0.0688], ["N", 0.3333, 0.6667, 0.0688], ["N", 0.3333, 0.1667, 0.0688], ["N", 0.5, 0.5, 0.0688], ["N", 0.6667, 0.8333, 0.0688], ["N", 0.5, 0.0, 0.0688], ["N", 0.6667, 0.3333, 0.0688], ["N", 0.8333, 0.6667, 0.0688], ["N", 0.8333, 0.1667, 0.0688], ["Ga", 0.0, 0.5, 0.1104], ["Ga", 0.1667, 0.8333, 0.1104], ["Ga", 0.0, 0.0, 0.1104], ["Ga", 0.1667, 0.3333, 0.1104], ["Ga", 0.3333, 0.6667, 0.1104], ["Ga", 0.3333, 0.1667, 0.1104], ["Ga", 0.5, 0.5, 0.1104], ["Ga", 0.6667, 0.8333, 0.1104], ["Ga", 0.5, 0.0, 0.1104], ["Ga", 0.6667, 0.3333, 0.1104], ["Ga", 0.8333, 0.6667, 0.1104], ["Ga", 0.8333, 0.1667, 0.1104], ["N", 0.1667, 0.6667, 0.124], ["N", 0.3333, 1.0, 0.124], ["N", 0.1667, 0.1667, 0.124], ["N", 0.3333, 0.5, 0.124], ["N", 0.5, 0.8333, 0.124], ["N", 0.5, 0.3333, 0.124], ["N", 0.6667, 0.6667, 0.124], ["N", 0.8333, 1.0, 0.124], ["N", 0.6667, 0.1667, 0.124], ["N", 0.8333, 0.5, 0.124], ["N", 0.0, 0.8333, 0.124], ["N", 1.0, 0.3333, 0.124], ["Ga", 0.1667, 0.6667, 0.1656], ["Ga", 0.3333, 1.0, 0.1656], ["Ga", 0.1667, 0.1667, 0.1656], ["Ga", 0.3333, 0.5, 0.1656], ["Ga", 0.5, 0.8333, 0.1656], ["Ga", 0.5, 0.3333, 0.1656], ["Ga", 0.6667, 0.6667, 0.1656], ["Ga", 0.8333, 1.0, 0.1656], ["Ga", 0.6667, 0.1667, 0.1656], ["Ga", 0.8333, 0.5, 0.1656], ["Ga", 0.0, 0.8333, 0.1656], ["Ga", 1.0, 0.3333, 0.1656], ["N", 0.0, 0.5, 0.1792], ["N", 0.1667, 0.8333, 0.1792], ["N", 0.0, 0.0, 0.1792], ["N", 0.1667, 0.3333, 0.1792], ["N", 0.3333, 0.6667, 0.1792], ["N", 0.3333, 0.1667, 0.1792], ["N", 0.5, 0.5, 0.1792], ["N", 0.6667, 0.8333, 0.1792], ["N", 0.5, 0.0, 0.1792], ["N", 0.6667, 0.3333, 0.1792], ["N", 0.8333, 0.6667, 0.1792], ["N", 0.8333, 0.1667, 0.1792], ["Ga", 0.0, 0.5, 0.2207], ["Ga", 0.1667, 0.8333, 0.2207], ["Ga", 0.0, 0.0, 0.2207], ["Ga", 0.1667, 0.3333, 0.2207], ["Ga", 0.3333, 0.6667, 0.2207], ["Ga", 0.3333, 0.1667, 0.2207], ["Ga", 0.5, 0.5, 0.2207], ["Ga", 0.6667, 0.8333, 0.2207], ["Ga", 0.5, 0.0, 0.2207], ["Ga", 0.6667, 0.3333, 0.2207], ["Ga", 0.8333, 0.6667, 0.2207], ["Ga", 0.8333, 0.1667, 0.2207], ["N", 0.1667, 0.6667, 0.2343], ["N", 0.3333, 1.0, 0.2343], ["N", 0.1667, 0.1667, 0.2343], ["N", 0.3333, 0.5, 0.2343], ["N", 0.5, 0.8333, 0.2343], ["N", 0.5, 0.3333, 0.2343], ["N", 0.6667, 0.6667, 0.2343], ["N", 0.8333, 1.0, 0.2343], ["N", 0.6667, 0.1667, 0.2343], ["N", 0.8333, 0.5, 0.2343], ["N", 0.0, 0.8333, 0.2343], ["N", 1.0, 0.3333, 0.2343], ["H", 0.3333, 1.0, 0.256], ["H", 0.1667, 0.1667, 0.256], ["H", 0.3333, 0.5, 0.256], ["H", 0.5, 0.8333, 0.256], ["H", 0.6667, 0.6667, 0.256], ["H", 0.6667, 0.1667, 0.256], ["H", 0.8333, 0.5, 0.256], ["H", 0.0, 0.8333, 0.256], ["H", 1.0, 0.3333, 0.256], ["O", 0.121, 0.077, 0.8531], ["Mg", 0.9304, 0.6433, 0.6578], ["Mg", 0.3128, 0.0375, 0.7722], ["Mg", 0.9183, 0.3325, 0.6554], ["O", 0.1208, 0.3969, 0.855], ["O", 0.2059, 0.3471, 0.747], ["Si", 0.3154, 0.0813, 0.9237], ["Mg", 0.5162, 0.1371, 0.8843], ["Mg", 0.4433, 0.392, 0.6602], ["O", 0.4913, 0.2761, 0.6847], ["Si", 0.8237, 0.5382, 0.7321], ["O", 0.788, 0.1004, 0.7552], ["O", 0.0659, 0.0107, 0.638], ["O", 0.9621, 0.9976, 0.7462], ["Mg", 0.8636, 0.1693, 0.7949], ["Mg", 0.7325, 0.0572, 0.6751], ["Mg", 0.5265, 0.7057, 0.7014], ["O", 0.9739, 0.9803, 0.9602], ["O", 0.5584, 0.0117, 0.9631], ["Mg", 0.5579, 0.4124, 0.8809], ["Si", 0.6663, 0.5915, 0.9394], ["O", 0.2717, 0.9956, 0.6739], ["Mg", 0.4542, 0.1427, 0.6513], ["N", 0.6812, 0.8273, 0.7316], ["N", 0.7326, 0.3862, 0.7502], ["N", 0.3975, 0.2392, 0.9044], ["Si", 0.4859, 0.825, 0.6472], ["O", 0.6782, 0.4745, 0.919], ["Mg", 0.569, 0.5416, 0.825], ["Mg", 0.0548, 0.6395, 0.885], ["O", 0.9384, 0.7166, 0.9039], ["Mg", 0.1035, 0.4781, 0.8198], ["Si", 0.1133, 0.4237, 0.7557], ["Mg", 0.0402, 0.0086, 0.8151], ["O", 0.6768, 0.294, 0.9649], ["Mg", 0.1633, 0.2003, 0.6539], ["Mg", 0.4026, 0.574, 0.7804], ["O", 0.3699, 0.1991, 0.7453], ["O", 0.5851, 0.7405, 0.8393], ["Si", 0.1876, 0.6881, 0.9519], ["O", 0.3362, 0.7001, 0.9626], ["Si", 0.8117, 0.9889, 0.7366], ["O", 0.2056, 0.3761, 0.6345], ["N", 0.9858, 0.4458, 0.8981], ["Mg", 0.3018, 0.4653, 0.8718], ["O", 0.7854, 0.2786, 0.814], ["O", 0.4326, 0.402, 0.7935], ["Mg", 0.3455, 0.4118, 0.716], ["O", 0.6359, 0.295, 0.6369], ["N", 0.5225, 0.8741, 0.6808], ["O", 0.9899, 0.5917, 0.7394], ["Mg", 0.834, 0.4433, 0.7913], ["O", 0.1911, 0.7096, 0.7064], ["Si", 0.1149, 0.9167, 0.6576], ["Mg", 0.9208, 0.0619, 0.861], ["N", 0.38, 0.9808, 0.9096], ["Mg", 0.4256, 0.7689, 0.8363], ["O", 0.8298, 0.1699, 0.96], ["Si", 0.8548, 0.7333, 0.8772], ["Mg", 0.5416, 0.3199, 0.7692], ["O", 0.9354, 0.4956, 0.6352], ["Si", 0.6551, 0.6843, 0.7499], ["Mg", 0.8402, 0.8083, 0.7042], ["O", 0.8505, 0.1508, 0.6379], ["O", 0.6205, 0.6933, 0.7836], ["O", 0.1504, 0.9963, 0.9115], ["Mg", 0.7878, 0.384, 0.9036], ["O", 0.3113, 0.4891, 0.9132], ["N", 0.3411, 0.156, 0.9569], ["O", 0.0366, 0.3504, 0.7855], ["O", 0.6644, 0.1917, 0.9176], ["Si", 0.9948, 0.3179, 0.8799], ["O", 0.2091, 0.7, 0.9179], ["Mg", 0.3258, 0.1482, 0.706], ["O", 0.8152, 0.7029, 0.6322], ["Si", 0.6692, 0.6852, 0.645], ["O", 0.3722, 0.089, 0.8472], ["O", 0.6373, 0.7024, 0.9218], ["O", 0.7558, 0.553, 0.8144], ["O", 0.777, 0.2451, 0.6882], ["Mg", 0.7402, 0.8307, 0.8119], ["O", 0.4549, 0.7783, 0.8927], ["N", 0.5161, 0.488, 0.9585], ["N", 0.0204, 0.6051, 0.809], ["O", 0.8419, 0.5247, 0.6955], ["Mg", 0.0007, 0.8451, 0.9373], ["O", 0.1051, 0.4618, 0.6714], ["O", 0.8418, 0.8737, 0.8772], ["O", 0.3393, 0.2171, 0.6348], ["Mg", 0.9819, 0.1386, 0.9407], ["O", 0.9961, 0.8262, 0.6805], ["Si", 0.9211, 0.6723, 0.8185], ["O", 0.4211, 0.407, 0.8532], ["O", 0.875, 0.0265, 0.8172], ["Mg", 0.1832, 0.1673, 0.8898], ["O", 0.9342, 0.8132, 0.8021], ["Mg", 0.333, 0.8584, 0.6871], ["Mg", 0.113, 0.4214, 0.9277], ["Mg", 0.632, 0.7597, 0.8801], ["Mg", 0.6869, 0.3494, 0.6786], ["Si", 0.1627, 0.7039, 0.7409], ["Mg", 0.1927, 0.9457, 0.8664], ["Mg", 0.9916, 0.8352, 0.7609], ["O", 0.2405, 0.788, 0.8684], ["Si", 0.6794, 0.1582, 0.95], ["Mg", 0.4456, 0.6646, 0.9296], ["N", 0.8472, 0.1961, 0.8639], ["O", 0.146, 0.8028, 0.9624], ["Si", 0.4572, 0.0532, 0.8231], ["O", 0.0645, 0.5312, 0.9606], ["N", 0.3794, 0.5191, 0.6804], ["O", 0.2116, 0.1068, 0.7964], ["N", 0.8024, 0.6758, 0.7403], ["Mg", 0.2222, 0.7284, 0.7941], ["O", 0.4879, 0.9652, 0.6325], ["O", 0.3046, 0.6109, 0.8128], ["Mg", 0.3219, 0.3463, 0.9382], ["O", 0.6975, 0.6103, 0.8702], ["Si", 0.7372, 0.2281, 0.8465], ["O", 0.2017, 0.2171, 0.6944], ["O", 0.0016, 0.3548, 0.7289], ["N", 0.0481, 0.2268, 0.902], ["O", 0.1216, 0.8044, 0.636], ["O", 0.9653, 0.7387, 0.8521], ["O", 0.8115, 0.6749, 0.9591], ["Mg", 0.0337, 0.5123, 0.7032], ["Mg", 0.7915, 0.2522, 0.7312], ["N", 0.1896, 0.8454, 0.7586], ["O", 0.5492, 0.5359, 0.6321], ["Si", 0.3368, 0.8257, 0.8973], ["O", 0.502, 0.5606, 0.7378], ["O", 0.6834, 0.6992, 0.6783], ["O", 0.5891, 0.0722, 0.843], ["O", 0.8631, 0.0526, 0.7036], ["Si", 0.2607, 0.515, 0.658], ["Mg", 0.3247, 0.2303, 0.8298], ["Mg", 0.0523, 0.1914, 0.7197], ["N", 0.3377, 0.6722, 0.6374], ["Mg", 0.5368, 0.3105, 0.9415], ["O", 0.6299, 0.8079, 0.6328], ["O", 0.3787, 0.892, 0.8133], ["N", 0.2205, 0.5993, 0.7564], ["Mg", 0.2735, 0.2606, 0.7721], ["O", 0.1489, 0.3124, 0.9595], ["O", 0.4882, 0.1521, 0.7957], ["O", 0.6753, 0.3137, 0.866]]}, "definitions": "The barrier for holes is the channel's valence edge less the insulator's, and that for electrons is the insulator's conduction edge less the channel's. By our own rule, the glass's valence edge passes over one filled level for every 20 anions, which in oxides usually puts it 0.2 to 0.7 eV under the highest, and with nitrogen can put it further. Its conduction edge passes over up to as many empty levels that are spread over fewer than ten atoms.", "run_times": ["r²SCAN and HSE06 on the channel's crystal (4 atoms): 11 s on 16 vCPUs (Intel Xeon).", "melt, quench and vibrations of the glass with PET-MAD, 6 runs (131 atoms): 1,173 to 3,138 s each on 4 vCPUs (AMD EPYC, Intel Xeon).", "r²SCAN relaxation of the glass in the DFT code, 6 runs (131 atoms): 105 to 505 s each on 16 vCPUs (AMD EPYC, Intel Xeon).", "levels of the glass in the DFT code, once with HSE06 and twice with dielectric-dependent PBE0, 6 runs (131 atoms): 278 to 562 s each on 16 vCPUs (AMD EPYC, Intel Xeon).", "melt and quench of the insulator on the channel with PET-MAD, 10 runs (314 atoms): 866 to 1,285 s each on 16 vCPUs (AMD EPYC, Intel Xeon).", "r²SCAN relaxation of the stack in the DFT code, 10 runs (404 atoms): 358 to 999 s each on 16 vCPUs (AMD EPYC, Intel Xeon)."]}